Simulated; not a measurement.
{"formula": "CuZn2F6", "space_group": "P2_1/c", "property": "relaxed structure and formation energy", "method": {"name": "r²SCAN", "program": "dft", "known_error": "On oxides and halides in our tests, it missed measured formation enthalpies by 0.07 eV per atom and volumes by 1% on average. Its competing phases and elements may have used any of our builds. Put on one zero, their energies agreed within 0.13 meV per atom in nine of ten, but about one magnetic run in fifty ended in another state."}, "notes": ["A learned potential took the relaxation's first steps, and DFT finished it. No distortion of lower symmetry was looked for, except any that an order of spins or orbitals brings, so the crystal may be unstable against one.", "The hull is built from a list of measured and predicted phases of these elements, in the same method. Most of those were relaxed by a learned potential and then loosely by DFT, which in a few left the potential's cell as it was.", "In our tests the cohesive energies of 22 transition metals missed by 0.4 eV per atom on average, and a compound carries its elements' errors in proportion.", "A label such as F1 counts that element's sites, in the structure's order.", "The formation energy is relative to fcc Cu, hcp Zn and F₂ molecules.", "r²SCAN can choose the wrong magnetic order, or give one to a crystal that really has none."], "caution": "Some of these results are doubtful; see the notes after them.", "structure": {"cell": {"a": 5.208, "b": 4.753, "c": 10.024, "beta": 118.42}, "sites": [["Cu", "2a", 0, 0, 0], ["Zn", "4e", 0.3185, 0.0273, 0.8117], ["F", "4e", 0.0019, 0.2094, 0.1712], ["F", "4e", 0.3229, 0.1893, 0.0042], ["F", "4e", 0.3514, 0.733, 0.1705]], "relaxed_in": "r²SCAN", "before_relaxation": {"source": "a calculated one from the Alexandria database", "space_group": "P2_1/c", "cell": {"a": 5.325, "b": 4.872, "c": 10.116, "beta": 117.66}, "sites": [["Cu", "2a", 0, 0, 0], ["Zn", "4e", 0.3202, 0.0369, 0.8106], ["F", "4e", 0.0043, 0.2005, 0.1712], ["F", "4e", 0.3219, 0.1846, 0.0037], ["F", "4e", 0.3535, 0.7252, 0.1714]]}}, "values": {"formation_energy_eV_per_atom": -2.295, "energy_above_hull_meV_per_atom": 43, "cohesive_energy_eV_per_atom": 3.64, "band_gap_eV": 1.37, "gap_is_direct": true, "least_direct_gap_eV": 1.37, "density_g_per_cm3": 4.69, "volume_Å3_per_atom": 12.12, "magnetic_order": "ferromagnetic", "kind_of_order_is_decided_in_this_method": false, "net_moment_μB_per_formula_unit": 1.0, "dimensions_of_bonding": 3, "is_polar": false, "nearest_neighbours_Å": {"Cu–F": 1.89, "Zn–F": 1.95}, "neighbours": {"Cu": "6 F (2 at 1.89, 2 at 1.98 and 2 at 2.21 Å) [CuF₆ octahedron, uneven bonds, angles 82 to 98°]", "Zn": "6 F at 1.95 to 2.16 Å [ZnF₆ octahedron, uneven bonds, angles 76 to 102°]", "F1": "1 Cu at 1.98 Å and 2 Zn at 2.01 and 2.09 Å", "F2": "1 Cu at 1.89 Å and 2 Zn at 2.07 and 2.16 Å", "F3": "2 Zn at 1.95 and 2.00 Å (132° apart) and 1 Cu at 2.21 Å"}, "shortest_distances_of_other_pairs_Å": {"Cu–Zn": 3.05, "Zn–Zn": 3.33}, "lowest_mixture_of_other_formulas": [{"formula": "ZnF2", "space_group": "P4_2/mnm", "share_of_atoms": 0.667, "formation_energy_eV_per_atom": -2.591, "structure_is_from": "the Materials Project"}, {"formula": "CuF2", "space_group": "P2_1/c", "share_of_atoms": 0.333, "formation_energy_eV_per_atom": -1.833, "structure_is_from": "the Materials Project"}], "energy_above_that_mixture_meV_per_atom": 43}, "notes_on_the_results": {"notes": ["The lowest orders that were compared lie within 1 meV per magnetic atom of each other, so in this method the crystal would order only below about 10 K, if at all, unless other pairs of spins couple more strongly.", "Through its 6 F, Cu shares edges with 4 Zn, and corners with 4 Zn. Through its 6 F, Zn shares edges with 2 Cu and 1 Zn, and corners with 2 Cu and 4 Zn (Zn–F–Zn 132 to 134°).", "Another structure of this formula, one from Alexandria in space group P4_2/mnm, lies 23 meV per atom below the crystal. That structure has a formation energy of −2.318 eV per atom and 11.4 Å³ per atom, and is listed with 18 atoms in its primitive cell. On its own mesh of k-points, that structure's gap is 0.9 eV in r²SCAN (a full calculation may find another magnetic order, and a gap that differs by about 1 eV).", "The magnetic order is undecided, since the lowest states are too close to rank with confidence.", "The band gap is direct, at a point near k = (0.36, 0, −0.19). Both edges of the gap belong to the minority spin. The valence bands are as high at Γ, to within 0.01 eV. Here k is in the reciprocal axes of the conventional cell.", "Without a U, the gap in r²SCAN of a compound with moments on an open d shell can be several times too narrow."]}, "run_times": {"relaxation_and_ground_state": ["The learned potential PET-MAD, first guess at the structure, which DFT may not use (18 atoms): 15 s on 4 vCPUs (AMD EPYC).", "r²SCAN single point, 5 runs (18 atoms, 48 k-points): from 11 s (light settings) to 16 s (spin-polarised, light settings) on 4 vCPUs (AMD EPYC), summing to 71 s.", "r²SCAN single point, 10 runs (spin-polarised): from 8 s (18 atoms, 48 k-points, light settings) to 50 s (36 atoms, 84 k-points) on 16 vCPUs (AMD EPYC), summing to 2.6 min.", "r²SCAN relaxation (18 atoms, 48 k-points, spin-polarised, 7 steps): 16 s on 16 vCPUs (AMD EPYC).", "r²SCAN single point with band energies, 2 runs (18 atoms, 168 k-points, spin-polarised): 21 s (bands at 103 k-points) and 21 s (bands at 56 k-points) on 16 vCPUs (AMD EPYC).", "Together these used 62 vCPU-minutes."]}}